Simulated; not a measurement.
{"formula": "La2RhPd2", "space_group": "Amm2", "property": "plasma frequency and Fermi velocity", "method": {"name": "r²SCAN", "program": "The DFT code and BoltzTraP2 26.3.1", "known_error": "In our tests on 28 metals, its plasma frequencies missed the measured ones by 13% in the median and were mostly too high, most of all in the magnets Fe and FeSn, at 1.7 and 2.6 times the measured."}, "notes": ["BoltzTraP2 interpolated the bands from 290 irreducible k-points. The sums over the Fermi surface are at 300 K, without spin–orbit coupling. The plasma frequency is Drude's, unscreened. All electrons are taken to have one mean free path λ, which isn't calculated. Correlations that make electrons heavier are left out."], "structure": {"cell": {"a": 3.875, "b": 3.963, "c": 14.803}, "sites": [["La", "2a", 0, 0, 0], ["La", "2a", 0, 0, 0.2486], ["Rh", "2b", 0.5, 0, 0.4542], ["Pd", "2b", 0.5, 0, 0.6381], ["Pd", "2b", 0.5, 0, 0.8269]], "relaxed_in": "r²SCAN", "starting_structure": "a calculated one from the Alexandria database"}, "values": {"plasma_frequency_eV": 3.76, "rms_fermi_velocity_1e5_m_per_s": 5.0, "resistivity_times_mean_free_path_1e-16_ohm_m2": 18.5, "lowest_plasma_frequency_eV": 3.29, "highest_plasma_frequency_eV": 4.02, "resistivity_times_mean_free_path_along_best_axis_1e-16_ohm_m2": 15.7, "resistivity_times_mean_free_path_along_worst_axis_1e-16_ohm_m2": 23.8}, "ground_state": {"method": "r²SCAN", "program": "dft", "energy_above_hull_meV_per_atom": 69, "magnetic_order": "none"}, "notes_on_the_results": {"notes": ["The plasma frequency is 4.02 eV along b, 3.92 along c and 3.29 along a, with a root mean square of 3.76. On their own k-mesh, these sums have 0.49 states per eV and atom at the Fermi level.", "The resistivity times λ is 15.7 × 10⁻¹⁶ Ω m² along c, 17.7 along b and 23.8 along a, with a harmonic mean of 18.5."]}, "run_times": {"this_property": ["r²SCAN single point with band energies, 3 runs (5 atoms, 400 k-points): from 31 s (bands at 132 k-points) to 46 s (bands at 320 k-points) on 4 vCPUs (AMD EPYC), summing to 1.8 min.", "BoltzTraP2, band interpolation and Boltzmann transport, 2 runs (5 atoms, 4 bands): 6 s (132 irreducible k-points) and 6 s (290 irreducible k-points) on 4 vCPUs (Intel Xeon).", "Together these used 8.1 vCPU-minutes."]}}